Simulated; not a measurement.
{"formula": "CuScSnTe3", "space_group": "Cmcm", "property": "refractive index and optical absorption", "method": {"name": "r²SCAN+rVV10 by independent particles, moved to HSE06's gap, without excitons, local fields, phonons or spin–orbit coupling", "program": "dft", "known_error": "In our tests on 54 crystals with direct gaps over 1.2 eV, it missed the refractive index measured below the gap by 3% on average, while Abbe numbers were about a quarter too high, and absorption near the edge was often only half the measured."}, "notes": ["If p, d or f levels of Te form a band edge, spin–orbit coupling mixes them, which can brighten a weak or forbidden transition, though not one that parity forbids, and can shrink the spread between polarisations.", "The onsets share the error of HSE06's gap. In our tests on 80 compounds of Cu or Ag, HSE06 missed the measured gap by 0.35 eV on average, and was usually too narrow.", "Coordinates of k are in the reciprocal axes of the conventional cell.", "The remaining notes are on the crystal's structure and ground state.", "r²SCAN+rVV10 puts Cu's and Ag's filled d levels too high, so such a compound's gap is typically 0.6 to 1.1 eV too narrow, and can close.", "With spin–orbit coupling a gap in r²SCAN+rVV10 is usually too narrow, so it needn't be nearer the real one than the gap without."], "caution": "Some of these results are doubtful; see the notes after them.", "values": {"refractive_index_at_long_wavelengths": 4.02, "electronic_permittivity": 16.1, "refractive_index_at_589_nm": 5.63, "refractive_index_at_589_nm_by_polarisation": {"along a": 6.01, "along b": 5.59, "along c": 5.27}, "birefringence_at_long_wavelengths": 0.271, "birefringence_at_589_nm": 0.736, "abbe_number": null, "onset_of_direct_absorption_at_1_per_μm_eV": 1.44, "onset_above_band_gap_eV": 0.86, "onset_of_direct_absorption_at_10_per_μm_eV": 1.8, "direct_absorption_at_589_nm_per_μm": 36, "efficiency_of_an_ideal_solar_cell_0.5_μm_thick_by_direct_absorption_percent": 9.4}, "structure": {"cell": {"a": 4.147, "b": 14.167, "c": 10.707}, "sites": [["Cu", "4c", 0, 0.4711, 0.25], ["Sc", "4a", 0, 0, 0], ["Sn", "4c", 0, 0.766, 0.25], ["Te", "4c", 0, 0.084, 0.25], ["Te", "8f", 0, 0.3589, 0.0581]], "relaxed_in": "r²SCAN+rVV10", "starting_structure": "a calculated one from the Open Quantum Materials Database"}, "ground_state": {"method": "r²SCAN+rVV10", "program": "dft", "energy_above_hull_meV_per_atom": 46, "magnetic_order": "none"}, "notes_on_the_results": {"notes": ["Every transition is moved up by 0.44 eV, which makes the least direct gap 1.16 eV, as in HSE06. The band gap in HSE06 is 0.58 eV, and without phonons nothing is absorbed between the two.", "The transition across r²SCAN+rVV10's least direct gap, at the zone-boundary point k = (0, 1, 0), is weak: its Kane energy 2|p|²/m is 0.26 eV, as a mean over polarisations (0.78 along a, 0.00 along b and 0.00 along c). The first transition at that point whose mean Kane energy is 1 eV or more lies 0.80 eV higher.", "Some polarisation reaches 1 per μm at 1.24 eV, and at 1.47 eV all of them do, a spread of 0.24 eV. By axis, it is first reached at 1.24 eV along a, 1.47 eV along b and 1.47 eV along c.", "Up to 8 eV, the mean ε₂, smoothed by 0.1 eV, has a peak of 27 at 2.6 eV.", "Light of 589 nm lies above the direct gap, so the index there is the real part of a complex one, which we haven't tested and which can change fast with the wavelength. The mean index doesn't rise from 656 nm to 486, where it is 5.54 and 4.80, so it has no Abbe number.", "Sunlight (AM1.5G) offers 63.3 mA/cm² above the band gap of 0.58 eV, of which a film 500 nm thick on a mirror, with no reflection at its front, absorbs 34.3 by direct transitions. With only the radiative loss of a perfect absorber with that gap, a film's efficiency would be 9.4%. With so indirect a gap a real film also absorbs with a phonon's help, as silicon does, and could be far more efficient.", "Spin–orbit coupling, which is left out, narrows the least direct gap by 0.18 eV, and may move the onsets by as much. A solar cell's efficiency could be far from this one."]}, "run_times": {"this_property": ["HSE06 single point with band energies (12 atoms, 81 k-points, bands at 7 k-points): 43 s on 16 vCPUs (AMD EPYC).", "HSE06 single point (12 atoms, 81 k-points): 34 s on 16 vCPUs (AMD EPYC).", "r²SCAN+rVV10 single point with independent-particle optics (12 atoms, 120 k-points, 60-point k-mesh for the optics, 159 bands, k·p interpolation between the k-points): 95 s on 4 vCPUs (AMD EPYC).", "r²SCAN+rVV10 single point with independent-particle optics (12 atoms, 120 k-points, 1 k-point for the optics, 29 empty bands): 54 s on 4 vCPUs (AMD EPYC).", "Together these used 30 vCPU-minutes."]}}